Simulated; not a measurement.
{"formula": "Zr4Ti2Ga3C3", "space_group": "C2/c", "property": "electric field gradients and quadrupole couplings", "method": {"name": "r²SCAN", "program": "dft", "known_error": "In our tests on 74 crystals, 83 quadrupole couplings of various elements lay typically 10% from the measured ones, and within 25% four times in five, though small ones can be far off."}, "notes": ["The gradients are for atoms at rest. Vzz is the tensor's principal value of largest size. A coupling is the size of eQVzz/h, for the isotope's tabulated quadrupole moment Q (Stone, IAEA, INDC(NDS)-0833, 2021). A site's number counts its element's sites in the structure's order."], "caution": "Some of these results are doubtful; see the notes after them.", "structure": {"cell": {"a": 9.765, "b": 5.635, "c": 14.079, "beta": 103.25}, "sites": [["Zr", "8f", 0.1144, 0.0813, 0.0945], ["Zr", "8f", 0.2179, 0.0842, 0.4056], ["Ti", "8f", 0.0583, 0.4156, 0.921], ["Ga", "4e", 0, 0.8639, 0.25], ["Ga", "8f", 0.1402, 0.4432, 0.2498], ["C", "4c", 0.25, 0.25, 0], ["C", "8f", 0.0812, 0.2565, 0.5]], "relaxed_in": "r²SCAN", "starting_structure": "a calculated one from the Open Quantum Materials Database"}, "values": {"sites": {"Zr1": {"Vzz_1e21_V_per_m2": 3.06, "asymmetry": 0.09, "isotope": "91Zr", "quadrupole_coupling_size_MHz": 13.0, "highest_NQR_line_MHz": 3.9}, "Zr2": {"Vzz_1e21_V_per_m2": 3.09, "asymmetry": 0.05, "isotope": "91Zr", "quadrupole_coupling_size_MHz": 13.1, "highest_NQR_line_MHz": 3.94}, "Ti": {"Vzz_1e21_V_per_m2": 1.48, "asymmetry": 0.04, "isotope": "49Ti", "quadrupole_coupling_size_MHz": 8.81, "highest_NQR_line_MHz": 1.89}, "Ga1": {"Vzz_1e21_V_per_m2": -15.1, "asymmetry": 0.39, "Vzz_axis": "at 90° to its shortest bond (to Ga)", "isotope": "69Ga", "quadrupole_coupling_size_MHz": 62.6, "highest_NQR_line_MHz": 32.1}, "Ga2": {"Vzz_1e21_V_per_m2": -15.1, "asymmetry": 0.4, "Vzz_axis": "at 90° to its shortest bond (to Ga)", "isotope": "69Ga", "quadrupole_coupling_size_MHz": 62.5, "highest_NQR_line_MHz": 32.0}, "C1": {"Vzz_1e21_V_per_m2": 0.22, "asymmetry": 0.37}, "C2": {"Vzz_1e21_V_per_m2": 0.21, "asymmetry": 0.05}}}, "ground_state": {"method": "r²SCAN", "program": "dft", "energy_above_hull_meV_per_atom": 38, "magnetic_order": "none"}, "notes_on_the_results": {"notes": ["By Löwdin's projections, Ga1's p orbital along the axis of Vzz holds 1.07 electrons, and the two across it 0.67 each on average; Ga2's p orbital along the axis of Vzz holds 1.07 electrons, and the two across it 0.67 each on average. These counts move charge from anions to cations, so they compare only between sites with like neighbours, and to about 0.03 electron. In our tests such counts followed large changes of a gradient, but not always those of about 10%.", "At Zr1, Zr2, Ti, C1 and C2, a coarser mesh of k-points may change the gradient by up to a quarter, or by 0.04 × 10²¹ V/m² where it is small."]}, "run_times": {"this_property": ["r²SCAN single point with electric field gradients, 2 runs (24 atoms): 25 s (243 k-points) and 74 s (540 k-points) on 16 vCPUs.", "r²SCAN single point (24 atoms, 243 k-points): 42 s on 16 vCPUs (Intel Xeon).", "Together these used 38 vCPU-minutes."]}}